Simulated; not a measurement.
{"formula": "MoPt", "space_group": "Pmma", "property": "a structure, formation energy and energy above competing phases from up to four learned potentials", "method": {"name": "a look by learned potentials, starting from the crystal as relaxed in r²SCAN", "program": "UPET 0.3.1; MACE 0.3.16; ASE 3.30", "run_in": "the learned potential PET-MAD", "as_run": ["Learned potentials relaxed the crystal again, with its symmetry kept, so the structure and all values here come from their relaxations and not from DFT's. They give no moments and no gap. This is PET-MAD's structure."], "in_general": "Up to four learned potentials, and not DFT, relax the crystal, its elements and its likeliest competing phases: PET-MAD 1.6 and PET-OMATPES, which learned r²SCAN, and PET-OMat and MACE-MPA-0, which learned PBE. The first that suits it gives the values. None has dispersion or tells magnetic orders apart. For nine in ten dense, nonmagnetic crystals, volume was within 1% of r²SCAN's, and energy above competing phases within 25 meV per atom. ASE relaxes each structure, and our own scripts compare their energies. A gas is taken as a solid, with a fixed correction to r²SCAN's gas in the potentials that learned that functional."}, "notes": ["potential | learned from | space group | volume (Å³ per atom) | formation energy (eV per atom) | height above the lowest mixture (meV per atom)", "Fixed settings of the potentials' relaxations of a crystal and its competing phases, unless a run says otherwise: BFGS moves the atoms and the cell together, in steps of up to 0.15 Å, until the forces are under 0.003 eV/Å or ten energies in a row lie within 0.04 meV per atom. It stops after 300 steps, or fewer in a cell of over 20 atoms, and has then settled only if its energy moved by under 2 meV per atom in the last fifth of those steps."], "values": {"volume_in_a_learned_potential_at_its_own_relaxed_structure_in_Å³_per_atom": 15.11, "formation_energy_in_a_learned_potential_at_its_own_relaxed_structures_in_eV_per_atom": -0.342, "energy_above_competing_phases_in_a_learned_potential_at_its_own_relaxed_structures_in_meV_per_atom": -57}, "structure": {"cell": {"a": 4.476, "b": 2.729, "c": 4.952}, "sites": [["Mo", "2e", 0.25, 0, 0.1623], ["Pt", "2f", 0.25, 0.5, 0.6632]], "relaxed_in": "r²SCAN", "starting_structure": "a calculated one from the Materials Project"}, "notes_on_the_results": {"notes": ["Learned potentials relaxed the crystal again, with its symmetry kept, so the structure and all values here come from their relaxations and not from DFT's. They give no moments and no gap. This is PET-MAD's structure.", "Relaxed MoPt: space group Pmma, 4 atoms in the primitive cell, 15.11 Å³ per atom, 15.99 g/cm³", "{\"group\": \"Pmma\", \"cell\": {\"a\": 4.473, \"b\": 2.729, \"c\": 4.952}, \"sites\": [[\"Mo\", \"2e\", 0.25, 0, 0.1616], [\"Pt\", \"2f\", 0.25, 0.5, 0.6645]]}", "Neighbours: Mo has 4 Mo (2 at 2.73 and 2 at 2.75 Å) and 8 Pt (4 at 2.76, 2 at 2.81 and 2 at 2.84 Å) [anticuboctahedron]. Pt has 4 Pt (2 at 2.73 and 2 at 2.77 Å) and 8 Mo (4 at 2.76, 2 at 2.81 and 2 at 2.84 Å) [anticuboctahedron].", "PET-MAD | r²SCAN | Pmma | 15.11 | −0.342 | −57", "PET-OMATPES | r²SCAN | Pmma | 15.16 | −0.340 | −49", "PET-OMat | PBE | Pmma | 15.36 | −0.340 | −55", "MACE-MPA-0 | PBE | Pmma | 15.20 | −0.333 | −58", "Each potential's energies are on its own scale. It relaxed the elements too, and the listed phases that were likeliest to compete: 3 compounds of other formulas. In PET-MAD the energy above these competing phases is −57 meV per atom, which is the height above the mixture.", "In PET-MAD, PET-OMATPES and PET-OMat, the lowest mixture is 75% MoPt₂ (from the Materials Project, space group Immm) and 25% elemental Mo (space group Im-3m), by atoms. In MACE-MPA-0, it is 57% Mo₅Pt₃ (from Alexandria, space group Cmmm) and 43% MoPt₂ (from the Materials Project, space group Immm), by atoms.", "Relaxing the crystal took 5 steps in PET-MAD, 7 steps in PET-OMATPES (from PET-MAD's result), 6 steps in PET-OMat and 8 steps in MACE-MPA-0."]}, "run_times": {"this_calculation": ["The learned potentials MACE-MPA-0, PET-MAD, PET-OMat and PET-OMATPES, relaxation in each, 8 runs: from 16 s (4 atoms) to 28 s (1 atom) on 4 vCPUs (AMD EPYC), summing to 3.1 min."]}}